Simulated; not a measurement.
{"formula": "K2SnBr6", "space_group": "Fm-3m", "property": "dielectric response", "method": {"name": "r²SCAN perturbation theory for the field, and r²SCAN+rVV10 finite displacements for the vibrations, at 0 K", "program": "dft", "known_error": "In our tests against measurements, in r²SCAN, electronic permittivities of main-group and closed-shell compounds were typically 4% too high (65 crystals)."}, "notes": ["In our tests on crystals that have gaps under 1.5 eV and no Pb or Bi, the electronic permittivity was up to 40% off.", "The indices and the reflectance, at normal incidence, hold well below the gap and above the vibrations, and the polarisability is by Clausius and Mossotti's relation.", "Tensors have x along a and y in the plane of a and b, and a Born tensor is that of the atom at its site's listed position, with a row for each direction of the field.", "The listed frequencies are harmonic, at Γ and transverse, with each degenerate set given once, and a negative one is imaginary. Stability away from Γ wasn't calculated.", "The values leave out spin–orbit coupling.", "The remaining notes are on the crystal's structure and ground state.", "A real form can lie above another if it is made at high pressure or temperature. DFT can also misrank two forms, as r²SCAN puts rutile above anatase, and hcp Co above bcc.", "The gap of a halide in r²SCAN+rVV10 is typically 25 to 35% too narrow, by our tests."], "caution": "Some of these results are doubtful; see the notes after them.", "values": {"static_permittivity": null, "electronic_permittivity": 3.35, "ionic_permittivity": null, "refractive_index": 1.83, "principal_refractive_indices": [1.83, 1.83, 1.83], "birefringence": 0.0, "reflectance_below_the_gap": 0.086, "electronic_polarisability_Å3_per_formula_unit": 30.3, "static_permittivity_tensor": null, "electronic_permittivity_tensor": [[3.35, 0, 0], [0, 3.35, 0], [0, 0, 3.35]], "born_charges_e": [{"site": "K", "mean": 1.28}, {"site": "Sn", "mean": 3.57}, {"site": "Br", "mean": -1.02, "tensor": [[-1.63, 0, 0], [0, -0.71, 0], [0, 0, -0.71]]}], "infrared_active_frequencies_cm-1": [48, 114, 221], "permittivity_that_each_adds": null, "other_optical_frequencies_cm-1": [-35, 53, 64, 104, 146, 196], "highest_polar_longitudinal_frequency_cm-1": 242}, "structure": {"cell": {"a": 10.495}, "sites": [["K", "8c", 0.25, 0.25, 0.25], ["Sn", "4a", 0, 0, 0], ["Br", "24e", 0.2484, 0, 0]], "relaxed_in": "r²SCAN+rVV10", "starting_structure": "a calculated one from the Materials Project"}, "ground_state": {"method": "r²SCAN+rVV10", "program": "dft", "energy_above_hull_meV_per_atom": 16, "magnetic_order": "none"}, "notes_on_the_results": {"notes": ["The least direct gap is only 1.49 eV in r²SCAN+rVV10, whose gaps are usually too narrow, so the electronic permittivity and the figures that grow with it may be too large. In our tests r²SCAN's ε∞ was 7% above measurement in GaAs, but 29% in Cu₂O, whose band edge has d states.", "The static permittivity is too unsure to count as a result. A vibration at Γ is imaginary, at 35i cm⁻¹, so in r²SCAN+rVV10 the crystal would distort, unless zero-point motion or heat holds it. The ions' response holds only at a minimum. Moving the atoms along the vibration at 35i cm⁻¹ would lower the space group to I4/m, R-3 or C2/m, or further, depending on how its components are combined. As calculated, the static permittivity would be 11.1.", "The lowest optical vibration's kinetic energy is 100% Br, and the highest one's 53% Sn and 47% Br.", "The structure's symmetry forbids piezoelectricity.", "The remaining notes are on the crystal's structure and ground state.", "The crystal lies 16 meV per atom above another structure of this formula, one from the Materials Project in space group P2_1/c."]}, "run_times": {"this_property": ["r²SCAN+rVV10 finite-difference Γ-point phonons with their ground state (9 atoms, 5×5×5 k-mesh): 20 s on 16 vCPUs (AMD EPYC).", "r²SCAN DFPT permittivity and Born charges with their ground state (9 atoms, 5×5×5 k-mesh, further k-points of its own for the field's response): 13 s on 16 vCPUs (Intel Xeon).", "Together these used 8.8 vCPU-minutes."]}}